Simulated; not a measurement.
{"formula": "BiCdS2Br", "space_group": "C2/m", "property": "point defect", "of": {"defect": "Br on S's site", "site": ["S", "4i", 0.0812, 0, 0.7564]}, "method": {"name": "r²SCAN supercell at one k-point, searched from several starting structures in PBEsol, corrected for its size, and set against HSE06's band edges", "program": "VASP 6.6.1, with our DFT code for the band edges and the permittivity, and pydefect 0.10.1 for the correction"}, "notes": ["Charges from +1 to −1 were calculated, in a supercell of 50 atoms whose images lie 9.7 Å apart. There, at one mean-value k-point, away from Γ, VASP relaxed twelve defect structures with PBEsol, and then, with r²SCAN, the best at each charge that the defect held. A relaxation stops, often at its first step in the second functional, once it is predicted to gain under 4 meV more in the first or 8 meV in the second, and that gain is counted. One that runs out of steps may have up to 50 meV left. The size correction (after Kumagai and Oba) uses a static permittivity of 15 to 53 by axis. Of two sites it is on the one that is lowest at a charge of +1, by 0.03 eV in PBEsol. Its other charges were started only there, and on another site its levels may differ.", "Only the nearest neighbours are listed, so longer bonds may be left out. In such a compound of Bi, HSE06's gap may be too wide as well as too narrow, and the levels' depths err with it. The edges' error also passes into the formation energies of charged states, and of those with a shallow or localised carrier.", "The remaining notes are on the crystal's structure and ground state.", "Without spin–orbit coupling, the gap in r²SCAN of a compound of Pb, Bi or Po can be far wider than the real one, as it is in PbTe and Bi₂Te₃.", "With spin–orbit coupling a gap in r²SCAN is usually too narrow, so it needn't be nearer the real one than the gap without."], "structure": {"cell": {"a": 13.073, "b": 4.03, "c": 9.656, "beta": 91.58}, "sites": [["Bi", "4i", 0.283, 0, 0.1941], ["Cd", "2a", 0, 0, 0], ["Cd", "2c", 0, 0, 0.5], ["S", "4i", 0.0812, 0, 0.7564], ["S", "4i", 0.3563, 0, 0.9464], ["Br", "4i", 0.3625, 0, 0.57]], "relaxed_in": "r²SCAN", "starting_structure": "a measured one from the Crystallography Open Database"}, "values": {"host_band_gap_eV": 2.58, "stable_charges": [1, -1], "transition_levels": [{"charges": "+1/-1", "above_valence_band_eV": 2.39, "below_conduction_band_eV": 0.19}], "formation_energy_with_fermi_level_at_valence_band_top_eV": {"+1": -1.25, "-1": 3.53}, "formation_energy_with_fermi_level_in_mid_gap_eV": 0.04, "growth_for_these_energies": {"favours_the_defect": "most", "chemical_potentials_from_elements_at_0_K_eV": {"Br": -1.15, "S": -0.76}, "in_equilibrium_with": ["elemental Bi", "solid BiSBr from the Materials Project", "solid CdBr₂ from the Materials Project"]}, "opposite_growth": {"chemical_potentials_from_elements_at_0_K_eV": {"Br": -1.08, "S": -0.39}, "in_equilibrium_with": ["Br₂ gas at 1000 K and 1 bar", "solid CdS from the Materials Project", "solid Bi₂S₃ from the Materials Project"], "adds_to_formation_energy_eV": 0.3}}, "ground_state": {"method": "r²SCAN", "program": "our DFT code", "energy_above_hull_meV_per_atom": 0, "magnetic_order": "none"}, "notes_on_the_results": {"notes": ["Aligned by the mean electrostatic potential, HSE06's valence-band top lies 0.36 eV below r²SCAN's, and its conduction-band bottom 0.09 eV above r²SCAN's, whose gap is 2.13 eV with the supercell's settings. These values leave out spin–orbit coupling, which narrows the ground state's gap by 0.43 eV. Unless it is said below, a deep level stays put while those edges move, so its depth changes by that edge's shift.", "The level (+1/−1) takes more than one electron at once (negative U), and there the charge 0 lies 0.18 eV higher by a hydrogen-like estimate.", "At a charge of +1, it has 2 Cd at 2.77 Å and 2 Bi at 3.06 Å, where S had 2 Cd at 2.61 to 2.67 Å and 2 Bi at 2.72 Å. At a charge of −1, it has 2 Cd at 2.63 to 2.73 Å, where S had 2 Cd at 2.61 to 2.67 Å and 2 Bi at 2.72 Å (of which 2 Bi are now 3.28 to 3.56 Å away), and lies 1.1 Å off the site.", "At a charge of −1 the extra electrons spread widely from each of the search's usual starting structures that settled in PBEsol, whose conduction band lies too low. So four distorted starting structures were relaxed again at a k-point where that band lies 0.29 eV higher. The lowest structure that kept those electrons localised was relaxed in r²SCAN at the usual k-point, and kept them there too.", "Br₂ is taken as no richer than at 1000 K and 1 bar, and all else is at 0 K. With the Fermi level less than 1.25 eV above the valence-band top its energy is below zero, so it would form until it had pushed the Fermi level back."], "on_the_method": {"known_error": "This sort of defect wasn't checked systematically, but donors' levels deeper than 0.1 eV were 0.4 eV from measured ones on average, and anion vacancies' 0.6 eV; formation energies were 0.5 eV off for Schottky and Frenkel pairs, nearly all in halides, and a like calculation of neutral oxygen vacancies was 0.8 eV off."}}, "run_times": {"this_property": ["Our DFT code, r²SCAN single point, 2 runs (10 atoms): 8 s (40 k-points) and 15 s (162 k-points) on 4 vCPUs (AMD EPYC).", "Our DFT code, HSE06 single point with band energies (10 atoms, 48 k-points, bands at 1 k-point): 42 s on 16 vCPUs (AMD EPYC).", "Our DFT code, r²SCAN single point with band energies (10 atoms, 96 k-points, bands at 4 k-points): 19 s on 4 vCPUs (Intel Xeon).", "Our DFT code, r²SCAN DFPT Γ-point phonons, permittivity and Born charges with their ground state (10 atoms, 60 k-points, further k-points of its own for the field's response): 53 s on 16 vCPUs (AMD EPYC).", "pydefect, finite-size charge corrections, 15 runs: 2 to 4 s each on 4 vCPUs, summing to 39 s.", "Its runs, timed or not, include those on the perfect crystal, and any on an element, but not those behind its hull of competing phases."]}}